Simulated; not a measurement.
{"formula": "Ba6Pt2AgAu", "space_group": "R3", "property": "plasma frequency and Fermi velocity", "method": {"name": "r²SCAN", "program": "The DFT code and BoltzTraP2 26.3.1", "known_error": "In our tests on 28 metals, its plasma frequencies missed the measured ones by 13% in the median and were mostly too high, most of all in the magnets Fe and FeSn, at 1.7 and 2.6 times the measured."}, "notes": ["BoltzTraP2 interpolated the bands from 16240 irreducible k-points. The sums over the Fermi surface are at 300 K, without spin–orbit coupling. The plasma frequency is Drude's, unscreened. All electrons are taken to have one mean free path λ, which isn't calculated. Correlations that make electrons heavier are left out."], "values": {"plasma_frequency_eV": 1.55, "rms_fermi_velocity_1e5_m_per_s": 2.99, "resistivity_times_mean_free_path_1e-16_ohm_m2": 65.3, "lowest_plasma_frequency_eV": 1.54, "highest_plasma_frequency_eV": 1.58, "resistivity_times_mean_free_path_along_best_axis_1e-16_ohm_m2": 64.1, "resistivity_times_mean_free_path_along_worst_axis_1e-16_ohm_m2": 65.9}, "structure": {"cell": {"a": 8.095, "c": 22.253}, "sites": [["Ba", "9b", 0.0054, 0.3652, 0], ["Ba", "9b", 0.008, 0.6302, 0.5013], ["Pt", "3a", 0, 0, 0.248], ["Pt", "3a", 0, 0, 0.7457], ["Ag", "3a", 0, 0, 0.4356], ["Au", "3a", 0, 0, 0.9323]], "relaxed_in": "r²SCAN", "starting_structure": "a calculated one from the Alexandria database"}, "ground_state": {"method": "r²SCAN", "program": "dft", "energy_above_hull_meV_per_atom": 52, "magnetic_order": "none"}, "notes_on_the_results": {"notes": ["The plasma frequency is 1.54 eV in the ab plane and 1.58 along c, with a root mean square of 1.55. On their own k-mesh, these sums have 0.43 states per eV and atom at the Fermi level.", "The resistivity times λ is 65.9 × 10⁻¹⁶ Ω m² in the ab plane and 64.1 along c, with a harmonic mean of 65.3."]}, "run_times": {"this_property": ["r²SCAN single point with band energies, 27 runs (10 atoms, 5×5×5 k-mesh): from 17 s (bands at 40 k-points) to 2.4 min (bands at 1,476 k-points) on 16 vCPUs, summing to 41 min.", "BoltzTraP2, band interpolation and Boltzmann transport, 5 runs (10 atoms, 6 bands): from 3 s (40 irreducible k-points) to 17 s (1,948 irreducible k-points) on 4 vCPUs (AMD EPYC), summing to 29 s.", "BoltzTraP2, band interpolation and Boltzmann transport, 2 runs (10 atoms, 6 bands): 91 s (5,474 irreducible k-points) and 17 min (16,240 irreducible k-points) on 32 vCPUs.", "Together these used 21 vCPU-hours."]}}